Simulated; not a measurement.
{"material": "HfO2, as a (001) film at 0% biaxial strain", "wanted": "its permittivity, stiffness and piezoelectric constants", "series": ["Fluorite oxides, in a cell of 32 formula units, as a (001) film at 0% strain: the host changes", "HfO2, in a cell of 32 formula units, as a film at 0% strain: the film's plane changes", "HfO2, in a cell of 32 formula units, as a (001) film: the strain changes"], "method": "Plane-wave PAW DFT in our DFT code, at 0 K, in a neutral periodic cell of 32 formula units, Hf32O64, with a smooth cutoff centred at 570 eV (510 in HSE06). Structures were searched with the learned potential PET-MAD, and relaxed on the forces of r²SCAN+rVV10. The film is a bulk cell with no surfaces, whose plane is held at this strain from the same composition's stress-free polar phase (positive is tensile). It can stretch and shear out of that plane. The other phases are clamped to that plane, each in the lowest of the orientations that fit it best. One that wasn't found may last in an orientation that fits less well. Values in r²SCAN, PBEsol and LDA are each relaxed again in that functional, on its own lattice. Gaps are between the last filled and the first empty level on four k-points that include Γ, after a search for lower electronic states, and HSE06's are on the r²SCAN+rVV10 structures. Optical permittivities and Born charges are by perturbation theory, on k-points that our DFT code refines. The ions' harmonic response, the stiffness and the Berry phases are by finite differences on the k-point (¼, ¼, ¼).", "definitions": "Permittivities are relative and at fixed strain, stiffnesses are at fixed field, and piezoelectric constants are the proper ones. All are those of one domain, with no part from moving walls, hopping defects or a change of phase. Axes 1, 2 and 3 are x, y and z, which lie along or near each cell's a, b and c. In the polar phase a is the long axis, and c points along the polarisation as counted from the fluorite structure. The tetragonal phase has a cell like the fluorite's, and its fourfold axis is that of its largest shift, which is usually a. d33f is along the normal of the film, with the plane across it clamped. A mean is a third of the trace. Stiffnesses are the slopes of the stress in the strained state, and C13 is that of σ3. The effective polar frequency is that at which one vibration with all the Born charges' strength would give the ions' part of the permittivity. The shifts are means along axis 3, for a field or a strain along it, and linearity is tested only there. Coordinations are Hoppe's effective ones.", "known_errors": ["Mean errors of r²SCAN+rVV10 against measurements at room temperature, with marks that were set beforehand: monoclinic and polar fluorites' static permittivity, 17% on 4 values (mark 25%); bulk yttria-stabilised zirconia's static permittivity, 21% on 4 values (mark 20%) and 44% on 1 change with doping, which misses; doped tetragonal and cubic films' static permittivity, 41% on 6 values (mark 25%), which misses; yttria-stabilised zirconia's optical permittivity, 9% on 1 value (mark 10%).", "For HfO2 and its alloys alone, the sizes were off by these amounts: static permittivity −31 to +145% (8 values).", "For ZrO2 and its alloys alone, the sizes were off by these amounts: static permittivity −11 to +27% (6 values); optical permittivity +9% (1 value).", "Laboratories differ by up to about half on these permittivities. Stiffnesses, piezoelectric constants, strained films and uncompensated vacancies weren't checked against measurements.", "Against denser k-meshes, in one or two doped cells, the semilocal permittivities, stiffnesses and e33 moved by 0.2% at most, and the shears' e by under 2%, but the one k-point splits tetragonal HfO2's two equal principal values by up to 6%.", "In 16 polar cells VASP, along our DFT code's patterns of shifts, differed on average by 2.9% in the ions' part of ε33, 3.7% in e33 and 0.6% in C33.", "In 3 doped hafnias, the standard deviation between two or three quasi-random arrangements was 0 to 2% in the monoclinic phase's mean static permittivity, 1 to 5% in the polar one's, 18 to 39% in the tetragonal one's and 7 to 43% in e33.", "In 5 doped zirconias, the standard deviation between two or three quasi-random arrangements was 0 to 1% in the monoclinic phase's mean static permittivity, 1 to 10% in the polar one's, 2 to 7% in the tetragonal one's and 3 to 32% in e33."], "doubts": ["Some of these results are doubtful; see the notes after them."], "phases": {"polar orthorhombic (Pca2₁)": {"mean_static_permittivity": {"r²SCAN+rVV10": 20.9, "r²SCAN": 21.6, "PBEsol": 22.3, "LDA": 21.1}, "static_permittivity_normal_to_the_film": {"r²SCAN+rVV10": 21.3, "r²SCAN": 22.0, "PBEsol": 22.2, "LDA": 20.9}, "static_permittivity_11_22_33": {"r²SCAN+rVV10": [18.7, 22.8, 21.3], "r²SCAN": [19.2, 23.7, 22.0], "PBEsol": [19.9, 24.7, 22.2], "LDA": [19.0, 23.5, 20.9]}, "mean_optical_permittivity": {"r²SCAN+rVV10": 4.73, "r²SCAN": 4.71, "PBEsol": 5.14, "LDA": 5.16}, "e33_C_per_m2": {"r²SCAN+rVV10": -1.4, "r²SCAN": -1.28, "PBEsol": -1.34, "LDA": -1.47}, "e31_C_per_m2": {"r²SCAN+rVV10": -1.56, "r²SCAN": -1.81, "PBEsol": -1.53, "LDA": -1.27}, "e32_C_per_m2": {"r²SCAN+rVV10": -1.44, "r²SCAN": -1.45, "PBEsol": -1.4, "LDA": -1.36}, "e15_C_per_m2": {"r²SCAN+rVV10": -0.23, "r²SCAN": -0.29, "PBEsol": -0.23, "LDA": -0.16}, "e24_C_per_m2": {"r²SCAN+rVV10": 0.64, "r²SCAN": 0.63, "PBEsol": 0.68, "LDA": 0.71}, "d33f_pm_per_V": {"r²SCAN+rVV10": -3.42, "r²SCAN": -3.11, "PBEsol": -3.42, "LDA": -3.64}, "C11_C22_C33_GPa": {"r²SCAN+rVV10": [414, 420, 408], "r²SCAN": [391, 419, 411], "PBEsol": [395, 400, 390], "LDA": [434, 420, 404]}, "C23_C13_C12_GPa": {"r²SCAN+rVV10": [135, 121, 160], "r²SCAN": [134, 112, 149], "PBEsol": [132, 120, 155], "LDA": [141, 136, 174]}, "C44_C55_C66_GPa": {"r²SCAN+rVV10": [99, 100, 143], "r²SCAN": [98, 94, 138], "PBEsol": [92, 93, 135], "LDA": [97, 103, 145]}, "gap_eV": {"r²SCAN+rVV10": 4.98, "r²SCAN": 4.98, "PBEsol": 4.38, "LDA": 4.37, "HSE06": 6.15}, "lattice_constants_A": {"r²SCAN+rVV10": [5.231, 5.019, 5.043], "r²SCAN": [5.247, 5.03, 5.059], "PBEsol": [5.228, 5.018, 5.041], "LDA": [5.182, 4.977, 4.997]}, "what_explains_them_in_r²SCAN+rVV10": {"volume_per_cation_site_A3": 33.1, "density_g_per_cm3": 10.56, "by_element": {"Hf": {"coordination": 6.8, "bond_A": 2.132, "bader_charge_e": 2.73, "mean_born_charge_e": 5.21, "shift_against_O_pm_per_MV_per_cm": 0.66, "shift_against_O_pm_per_percent_of_strain": -1.02}, "O": {"coordination": 3.4, "bond_A": 2.131, "bader_charge_e": -1.37, "mean_born_charge_e": -2.6}}, "mean_stress_in_the_plane_GPa": 0.0, "anions'_mean_polar_shift_A": 0.287, "effective_polar_frequency_per_cm": 312, "ions'_part_of_the_permittivity_33": {"linear": 16.6, "between fields of ±1 MV/cm": 16.6}, "with_the_ions_clamped": {"e33_C_per_m2": 0.62, "C33_GPa": 455}, "ions'_part_of_e33_C_per_m2": {"linear": -2.02, "between strains of ±0.5%": -2.03}}}, "tetragonal (P4₂/nmc)": {"orientation": "It has its fourfold axis in the film's plane.", "mean_static_permittivity": {"r²SCAN+rVV10": 88.1, "r²SCAN": 130.2, "PBEsol": 98.8, "LDA": 66.6}, "static_permittivity_normal_to_the_film": {"r²SCAN+rVV10": 127.6, "r²SCAN": 194.8, "PBEsol": 144.3, "LDA": 93.1}, "static_permittivity's_principal_values": {"r²SCAN+rVV10": [16.6, 120.1, 127.6], "r²SCAN": [16.5, 179.2, 194.9], "PBEsol": [17.6, 134.4, 144.3], "LDA": [17.7, 89.1, 93.1]}, "mean_optical_permittivity": {"r²SCAN+rVV10": 4.75, "r²SCAN": 4.72, "PBEsol": 5.16, "LDA": 5.19}, "gap_eV": {"r²SCAN+rVV10": 5.22, "r²SCAN": 5.27, "PBEsol": 4.58, "LDA": 4.51, "HSE06": 6.37}, "lattice_constants_A": {"r²SCAN+rVV10": [5.231, 5.019, 5.046], "r²SCAN": [5.247, 5.03, 5.06], "PBEsol": [5.228, 5.018, 5.044], "LDA": [5.182, 4.977, 4.999]}, "share_of_Hf_and_Zr_with_eight_bonds_of_those_that_vacancies_allow": {"r²SCAN+rVV10": 1.0, "r²SCAN": 1.0, "PBEsol": 1.0, "LDA": 1.0}, "what_explains_them_in_r²SCAN+rVV10": {"volume_per_cation_site_A3": 33.12, "density_g_per_cm3": 10.553, "by_element": {"Hf": {"coordination": 6.4, "bond_A": 2.133, "bader_charge_e": 2.74, "mean_born_charge_e": 5.26, "shift_against_O_pm_per_MV_per_cm": 4.77}, "O": {"coordination": 3.2, "bond_A": 2.133, "bader_charge_e": -1.37, "mean_born_charge_e": -2.63}}, "mean_stress_in_the_plane_GPa": 0.5, "anions'_mean_tetragonal_shift_along_a_b_c_A": [0.28, 0.0, 0.0], "effective_polar_frequency_per_cm": 138, "ions'_part_of_the_permittivity_33": {"linear": 122.7, "between fields of ±1 MV/cm": 115.5}}}, "monoclinic (P2₁/c)": {"orientation": "It has its long axis (when stress-free) along the film's normal and its twofold axis in the film's plane.", "mean_static_permittivity": {"r²SCAN+rVV10": 17.3, "r²SCAN": 17.7, "PBEsol": 18.3, "LDA": 17.5}, "static_permittivity_normal_to_the_film": {"r²SCAN+rVV10": 14.5, "r²SCAN": 14.9, "PBEsol": 15.2, "LDA": 14.5}, "static_permittivity's_principal_values": {"r²SCAN+rVV10": [14.2, 18.5, 19.3], "r²SCAN": [14.5, 19.0, 19.6], "PBEsol": [14.9, 19.4, 20.4], "LDA": [14.2, 18.5, 19.7]}, "mean_optical_permittivity": {"r²SCAN+rVV10": 4.61, "r²SCAN": 4.58, "PBEsol": 4.98, "LDA": 5.01}, "gap_eV": {"r²SCAN+rVV10": 4.67, "r²SCAN": 4.64, "PBEsol": 4.02, "LDA": 4.0, "HSE06": 5.79}, "lattice_constants_A": {"r²SCAN+rVV10": [5.231, 5.019, 5.243], "r²SCAN": [5.247, 5.03, 5.276], "PBEsol": [5.228, 5.018, 5.26], "LDA": [5.182, 4.977, 5.205]}, "what_explains_them_in_r²SCAN+rVV10": {"angles_deg": [81.3, 90.0, 90.0], "volume_per_cation_site_A3": 34.01, "density_g_per_cm3": 10.277, "by_element": {"Hf": {"coordination": 6.7, "bond_A": 2.125, "bader_charge_e": 2.72, "mean_born_charge_e": 5.14, "shift_against_O_pm_per_MV_per_cm": 0.4}, "O": {"coordination": 3.4, "bond_A": 2.126, "bader_charge_e": -1.36, "mean_born_charge_e": -2.57}}, "mean_stress_in_the_plane_GPa": -0.7, "effective_polar_frequency_per_cm": 347, "ions'_part_of_the_permittivity_33": {"linear": 10.1, "between fields of ±1 MV/cm": 10.1}}}}, "r²SCAN+rVV10_structure_of_the_polar_phase": {"cell_A": [[10.462, 0.0, 0.0], [0.0, 10.037, 0.0], [-0.001, -0.002, 10.087]], "fractional_positions": {"Hf": "0.9837 0.9912 0.0000; 0.9837 0.9912 0.5000; 0.0163 0.7588 0.7500; 0.0163 0.7588 0.2500; 0.9837 0.4912 0.0000; 0.9837 0.4912 0.5000; 0.0163 0.2588 0.7500; 0.0163 0.2588 0.2500; 0.7663 0.9912 0.7500; 0.7663 0.9912 0.2500; 0.7337 0.7587 0.0000; 0.7337 0.7587 0.5000; 0.7663 0.4912 0.7500; 0.7663 0.4912 0.2500; 0.7337 0.2587 0.0000; 0.7337 0.2587 0.5000; 0.4837 0.9912 0.0000; 0.4837 0.9912 0.5000; 0.5163 0.7588 0.7500; 0.5163 0.7588 0.2500; 0.4837 0.4912 0.0000; 0.4837 0.4912 0.5000; 0.5163 0.2588 0.7500; 0.5163 0.2588 0.2500; 0.2663 0.9912 0.7500; 0.2663 0.9912 0.2500; 0.2337 0.7587 0.0000; 0.2337 0.7587 0.5000; 0.2663 0.4912 0.7500; 0.2663 0.4912 0.2500; 0.2337 0.2587 0.0000; 0.2337 0.2587 0.5000", "O": "0.8671 0.8547 0.8749; 0.8828 0.8548 0.6249; 0.8671 0.8547 0.3749; 0.8828 0.8548 0.1249; 0.9344 0.5889 0.8183; 0.8157 0.5889 0.5682; 0.9344 0.5889 0.3183; 0.8157 0.5889 0.0682; 0.8671 0.3547 0.8749; 0.8828 0.3548 0.6249; 0.8671 0.3547 0.3749; 0.8828 0.3548 0.1249; 0.9344 0.0889 0.8183; 0.8157 0.0889 0.5682; 0.9344 0.0889 0.3183; 0.8157 0.0889 0.0682; 0.6172 0.8953 0.8749; 0.6328 0.8953 0.6249; 0.6172 0.8953 0.3749; 0.6328 0.8953 0.1249; 0.6843 0.6611 0.8182; 0.5657 0.6611 0.5682; 0.6843 0.6611 0.3182; 0.5657 0.6611 0.0682; 0.6172 0.3953 0.8749; 0.6328 0.3953 0.6249; 0.6172 0.3953 0.3749; 0.6328 0.3953 0.1249; 0.6843 0.1611 0.8182; 0.5657 0.1611 0.5682; 0.6843 0.1611 0.3182; 0.5657 0.1611 0.0682; 0.3671 0.8547 0.8749; 0.3828 0.8548 0.6249; 0.3671 0.8547 0.3749; 0.3828 0.8548 0.1249; 0.4344 0.5889 0.8183; 0.3157 0.5889 0.5682; 0.4344 0.5889 0.3183; 0.3157 0.5889 0.0682; 0.3671 0.3547 0.8749; 0.3828 0.3548 0.6249; 0.3671 0.3547 0.3749; 0.3828 0.3548 0.1249; 0.4344 0.0889 0.8183; 0.3157 0.0889 0.5682; 0.4344 0.0889 0.3183; 0.3157 0.0889 0.0682; 0.1172 0.8953 0.8749; 0.1328 0.8953 0.6249; 0.1172 0.8953 0.3749; 0.1328 0.8953 0.1249; 0.1843 0.6611 0.8182; 0.0657 0.6611 0.5682; 0.1843 0.6611 0.3182; 0.0657 0.6611 0.0682; 0.1172 0.3953 0.8749; 0.1328 0.3953 0.6249; 0.1172 0.3953 0.3749; 0.1328 0.3953 0.1249; 0.1843 0.1611 0.8182; 0.0657 0.1611 0.5682; 0.1843 0.1611 0.3182; 0.0657 0.1611 0.0682"}}, "notes_on_the_results": {"doubts": ["The methods disagree widely on the tetragonal phase's mean static permittivity: from 66.6 to 130.2."]}, "run_times": ["one phase's search with PET-MAD, and its r²SCAN+rVV10 relaxations in our DFT code, 3 runs (96 atoms): 83 to 106 s each on 4 vCPUs (AMD EPYC).", "one phase's r²SCAN+rVV10 relaxations in our DFT code as a clamped film, with starts and steps from PET-MAD, 3 runs (96 atoms): 90 to 220 s each on 4 vCPUs (AMD EPYC).", "r²SCAN+rVV10 relaxations and responses to fields and strains, for 3 phases, in our DFT code (96 atoms): 5,717 s on 8 vCPUs (AMD EPYC).", "the phases relaxed again in r²SCAN, in our DFT code, with steps from PET-MAD (96 atoms): 274 s on 4 vCPUs (AMD EPYC).", "r²SCAN relaxations and responses to fields and strains, for 3 phases, in our DFT code (96 atoms): 3,787 s on 8 vCPUs (AMD EPYC).", "the phases relaxed again in PBEsol, in our DFT code, with steps from PET-MAD (96 atoms): 196 s on 4 vCPUs (AMD EPYC).", "PBEsol relaxations and responses to fields and strains, for 3 phases, in our DFT code (96 atoms): 2,864 s on 8 vCPUs (AMD EPYC).", "the phases relaxed again in LDA, in our DFT code, with steps from PET-MAD (96 atoms): 231 s on 4 vCPUs (AMD EPYC).", "LDA relaxations and responses to fields and strains, for 3 phases, in our DFT code (96 atoms): 2,431 s on 8 vCPUs (AMD EPYC).", "HSE06 single points in our DFT code, with a search for lower electronic states (96 atoms): 32 s on one H200."]}